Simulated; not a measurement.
{"formula": "Na3AlTe3", "space_group": "P2_1/c", "property": "refractive index and optical absorption", "method": {"name": "r²SCAN+rVV10 by independent particles, moved to HSE06's gap, without excitons, local fields, phonons or spin–orbit coupling", "program": "dft", "known_error": "In our tests on 54 crystals with direct gaps over 1.2 eV, it missed the refractive index measured below the gap by 3% on average, while Abbe numbers were about a quarter too high, and absorption near the edge was often only half the measured."}, "notes": ["If p, d or f levels of Te form a band edge, spin–orbit coupling mixes them, which can brighten a weak or forbidden transition, though not one that parity forbids, and can shrink the spread between polarisations.", "The onsets share the error of HSE06's gap. In our tests on 150 semiconductors to which it gave 1 to 4 eV, HSE06 missed the measured gap by 0.3 eV on average, and was up to about 1 eV too narrow in ionic ones.", "Coordinates of k are in the reciprocal axes of the conventional cell.", "The remaining notes are on the crystal's structure and ground state.", "The gap in r²SCAN+rVV10 is typically 20 to 30% too narrow, by our tests."], "caution": "Some of these results are doubtful; see the notes after them.", "values": {"refractive_index_at_long_wavelengths": 2.27, "electronic_permittivity": 5.17, "refractive_index_at_589_nm": 2.43, "refractive_index_at_589_nm_by_polarisation": {"along b": 2.4, "at 51° from a": 2.43, "at 22° from c": 2.45}, "birefringence_at_long_wavelengths": 0.033, "birefringence_at_589_nm": 0.045, "abbe_number": 11, "onset_of_direct_absorption_at_1_per_μm_eV": 3.14, "onset_above_band_gap_eV": 0.27, "onset_of_direct_absorption_at_10_per_μm_eV": 3.62, "direct_absorption_at_589_nm_per_μm": 0, "efficiency_of_an_ideal_solar_cell_0.5_μm_thick_by_direct_absorption_percent": 3.1}, "structure": {"cell": {"a": 7.985, "b": 7.659, "c": 16.028, "beta": 119.23}, "sites": [["Na", "4e", 0.0533, 0.0184, 0.276], ["Na", "4e", 0.28, 0.5017, 0.6049], ["Na", "4e", 0.3192, 0.0035, 0.5971], ["Al", "4e", 0.3335, 0.6398, 0.4169], ["Te", "4e", 0.0386, 0.7426, 0.9237], ["Te", "4e", 0.3449, 0.2101, 0.9258], ["Te", "4e", 0.3432, 0.7386, 0.266]], "relaxed_in": "r²SCAN+rVV10", "starting_structure": "a measured one from the Crystallography Open Database"}, "ground_state": {"method": "r²SCAN+rVV10", "program": "dft", "energy_above_hull_meV_per_atom": 0, "magnetic_order": "none"}, "notes_on_the_results": {"notes": ["Every transition is moved up by 0.36 eV, which makes the least direct gap 2.99 eV, as in HSE06. The band gap in HSE06 is 2.87 eV, and without phonons nothing is absorbed between the two.", "The transition across r²SCAN+rVV10's least direct gap, at a point near k = (0.36, 0.3, −0.34), is forbidden or nearly so: its Kane energy 2|p|²/m is under 0.01 eV. The first transition at that point whose mean Kane energy is 1 eV or more lies 1.10 eV higher.", "Some polarisation reaches 1 per μm at 3.08 eV, and at 3.26 eV all of them do, a spread of 0.18 eV. The first polarisation lies at 30° from c and the last at 50° from a, 81° apart.", "Up to 10 eV, the mean ε₂, smoothed by 0.1 eV, has a peak of 11 at 5.7 eV.", "Sunlight (AM1.5G) offers 2.6 mA/cm² above the band gap of 2.87 eV, of which a film 500 nm thick on a mirror, with no reflection at its front, absorbs 1.3 by direct transitions. With only the radiative loss of a perfect absorber with that gap, a film's efficiency would be 3.1%.", "Spin–orbit coupling, which is left out, narrows the least direct gap by 0.10 eV, and may move the onsets by as much."]}, "run_times": {"this_property": ["HSE06 single point with band energies (28 atoms, 12 k-points, bands at 9 k-points): 29 s on 32 vCPUs (AMD EPYC).", "r²SCAN+rVV10 single point with independent-particle optics (28 atoms, 24 k-points, 12-point k-mesh for the optics, 305 bands, k·p interpolation between the k-points): 91 s on 16 vCPUs (Intel Xeon).", "r²SCAN+rVV10 single point with independent-particle optics (28 atoms, 24 k-points, 1 k-point for the optics, 62 empty bands): 34 s on 16 vCPUs (AMD EPYC).", "Together these used 49 vCPU-minutes."]}}